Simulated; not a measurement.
{"defect": "a vacancy of O", "passivant": "F", "place": "1.9 Å into the amorphous HfO₂ from interface 1, amorphous HfO₂ under amorphous Al₂O₃", "stack": "amorphous HfO₂ on amorphous Al₂O₃", "series": ["the passivants of one O vacancy (at O48, a vacancy of O) in a stack of amorphous HfO₂ on amorphous Al₂O₃, by the passivant", "F at the O vacancy of amorphous HfO₂ in a stack of amorphous HfO₂ on amorphous Al₂O₃, by its depth at interface 1, amorphous HfO₂ under amorphous Al₂O₃"], "model": "The clean cell has 250 atoms and is 11.0 × 11.0 Å in the plane. It repeats 12 Å of amorphous HfO₂ and 11 Å of amorphous Al₂O₃, with no vacuum. The periodic stack has 12 Å of amorphous HfO₂ and 11 Å of amorphous Al₂O₃, with two abrupt interfaces and no hydrogen. Both glasses were melted and quenched together, with walls to keep their cations from mixing, on the learned potential NEP89, and then annealed on the learned potential PET-MAD, while a restraint kept the layers from polarising along the normal. This one was chosen from 8 that r²SCAN relaxed, by their energies, gaps, built-in fields and odd coordinations. r²SCAN aged it by keeping whichever of 210 local disturbances lowered it, and relaxed its atoms and its period at a fixed area. It is one model of many possible local structures.", "method": "Plane-wave PAW DFT in our DFT code, with waves that fade out about a cutoff of 510 eV and end at 561, the one k-point (¼, ¼, ¼) and 0.01 eV of Gaussian smearing. The meta-GGA r²SCAN and the screened hybrid HSE06 each relaxed all the atoms, at a fixed lattice. The learned potential PET-MAD, which knows no charge, relaxed 34 starts of the bare defect and 44 with the passivant, and proposed their forms. Rough neutral single points, and then the relaxed states' orbitals, suggested which charges could be stable with the Fermi level between about -0.2 and 5.6 eV on HSE06's scale below. No charge past ±4 was tried, nor past ±2 in a cell that differs from the clean one only by an O atom or an added H. r²SCAN relaxed the likeliest forms, and any that were built by rule, with the charge +2, +1, 0, −1 or −2 when bare and +1, 0 or −1 with the passivant. In each charge that the bare defect or the passivated one held, it also relaxed any new form among the lowest two that another learned potential found from those forms and 32 or more distortions. For the bare and the passivated defect that search had two rounds, whose starts and forms are counted together, repeats included. The second had more and other distortions, and handed up to twice as many forms to r²SCAN. HSE06 relaxed the lowest of them, and further starts. Each charge's lowest state was then solved again with a free spin and a search for lower electronic states. A charge counts only if it stays at the defect, and its periodic images are removed by this study's own solution of Komsa and Pasquarello's model for layered dielectrics. The single points are only of the charges that HSE06 holds. So small a cell can't show a shallow level. A layer's band edges are calculated apart, in the same functional on a k-mesh, and lined up by the potential at its inner atoms. They are the bulk material's, and lack a thin layer's confinement, though a monolayer's are those of the lone sheet. A crystal's have r²SCAN's shift from spin–orbit coupling, which nothing else has, and a glass's lie in the tails of its bands. No energy has vibrations or temperature.", "known_errors": "Against 10 measured activation energies of H₂'s reaction with dangling bonds and of the H's loss, with zero-point terms, HSE06 was 0.35 eV off on average (16% of their size). That missed our marks, but beat predicting no change between like cases. The others' mean misses were: HISS 0.36 eV (17%), r²SCAN 0.39 eV (18%). At the Si and Ge of a channel, its barriers counted from H₂ in the gas were on average 0.33 eV too low (21%), and its energies to free an H atom 0.48 eV too high (18%). Some of the measured barriers count from H₂ dissolved in the oxide, which could move that first error by 0.1 eV (6%) either way. Those are all in Si, SiGe, SiC or SiO₂, and no other material's, passivant's or step's energy was checked. r²SCAN's anharmonic X–H stretches were on average 2.6% from 12 measured ones, some of them on free surfaces. That failed our check, as it did no better between like cases than predicting no change. Against 10 measured levels of dangling bonds at Si and SiC under SiO₂, HSE06 was 0.58 eV off on average (28% of the gap). That failed our check, as it did no better between like cases than predicting no change. On Si its +1/0 levels were on average 0.31 eV too low (28%), and its 0/−1 levels 0.13 eV too high (12%). On SiC those of a C adatom over a second-layer C, which may not be the measured centre, were 2.01 eV too high (62%). Against 46 measured levels of main-group defects in bulk crystals, placed in the middle of such stacks' channels, HSE06 gave a value for 43, and was 0.13 eV off on average (7% of the gap). That missed our marks, but beat predicting no change between like cases. Against 24 measured levels of transition metals placed likewise, HSE06 was 0.18 eV off on average (13% of the gap). That passed our check. Against 9 measured levels in insulators, which are less surely assigned, HSE06 gave a value for 7, and was 0.54 eV off on average (8% of the insulator's calculated gap), mostly too low. That missed our marks, but beat predicting no change between like cases. Against 36 measured valence offsets at insulators, HSE06 was 0.73 eV off on average (36% of their size), mostly too low. That missed our marks, but beat predicting no change between like cases. HSE06's isotropic hyperfine couplings were a median of 22% from 9 measured ones. That missed our marks, but beat predicting no change between like cases. This stack's HSE06 barrier for electrons from amorphous HfO₂ into amorphous Al₂O₃, as a mean over its interfaces, is 0.35 eV (126%) under the difference of their measured barriers on Si, and has the opposite sign, so which side's band edge is the higher is probably wrong here. A 4×4 k-mesh moved r²SCAN's formation energies of seven defects by up to 0.03 eV (about 1%) in a stack on Si that is 12 Å wide, and a Si vacancy's by 0.18 eV (about 5%) in one of 11 Å. The search for forms had one round unless the method says two, and it can miss a lower one, above all in a glass. After one round, a harder search put some charge over 0.1 eV lower in r²SCAN in 18 of 70 random defects, by 0.55 eV on average (19% of those formation energies) and up to 1.3. After two, a third round did so in 8 of 50 others, by 0.47 eV on average (23% of those formation energies) and up to 1.0. A state with fewer than two unpaired electrons had our DFT code's light search for lower electronic states, and its standard one lowered none of 180 such states. In 139 defects, VASP's r²SCAN levels on the same structures differed by 0.02 eV on average (0.8% of the first layer's HSE06 gap). In 73 cases drawn at random, a wider search from another seed found a passivated form over 0.1 eV lower in r²SCAN for 21, by up to 3.44 eV (74% of its binding energy). In 69 cases, VASP's r²SCAN binding energy on the same structures differed by 0.03 eV on average (0.5%).", "notes": ["The lone interstitial: In HSE06's charge −1 it brings the new bonds Hf3–O86, Hf6–O79, Hf6–F251, Hf7–O111, Hf8–F251, Hf9–O249, Hf26–O90, Hf28–F251, Hf37–O90, Hf40–F251 and O109–Al170. Charge +3, +2 and +1 is lower in part of the gap, with holes in a new bond between two of the stack's anions beside the F. At the valence edge only the ion is used, since such a glass can trap holes in that way by itself. In HSE06's charge −1 the stack has rebonded well beyond the defect, and an atom over 5 Å away has moved by over 1 Å. Its energy and levels include that rearrangement.", "Where a charge has rebonded, that goes into its binding and reaction energies too.", "In HSE06 the conduction band of amorphous Al₂O₃ reaches into the gap of amorphous HfO₂, to 5.28 eV, so a level or a Fermi level over that lies in that band.", "Bare: In HSE06's charge +2 every held start rebonded, so that the defect left the site at which it was made, or spread into the glass. A level to a charge that stayed includes that rearrangement, which needn't be undone when the carrier returns.", "Bare: No vacancy was annealed. An ionic glass can close up around an ionised one, so charge +2 may reach lower forms, which would raise its levels. In two bulk cells of amorphous IGZO, anneals gained 0.5 to 0.9 eV, though much of that may have been the glass's own ageing.", "Bare: A level within about 1 eV of an edge of amorphous HfO₂ may be that of a carrier which the glass traps by itself, beside the defect.", "Bare: At a level outside the gap of amorphous HfO₂, one of the two charges would in time give its carrier to those bands. It stays at the defect here, since this thin cell's gap is wider or its own atoms hold it.", "With the passivant: In r²SCAN charge +1 lies 0.22 eV lower, by its relaxation alone, once the defect has moved to a site nearby, which isn't counted here.", "With the passivant: A level within about 1 eV of an edge of amorphous HfO₂ may be that of a carrier which the glass traps by itself, beside the defect."], "conventions": "Edges, levels and orbitals count from each functional's own valence edge of amorphous HfO₂, where that layer comes nearest to the bare defect, though a lone interstitial inside that layer counts from the edge at its own place. A built-in field makes that edge vary with depth, which moves any energy that changes the charge. A binding energy is what it takes to remove the passivant, and a reaction energy is negative where passivation gives energy off. An energy at an edge or at mid-gap has the Fermi level there in amorphous HfO₂, and each defect in its lowest held charge. Atoms keep their numbers in the clean stack, added ones follow those, and z runs across the layers. Each near atom is at its periodic image nearest the defect, so a bond may cross the cell's edge. An IAO charge is an atom's charge in our DFT code's intrinsic atomic orbitals.", "band_edges_eV": {"HSE06": {"amorphous HfO₂": {"valence": 0.0, "conduction": 5.55}, "amorphous Al₂O₃": {"valence": -0.16, "conduction": 5.28}}, "HISS": {"amorphous HfO₂": {"valence": 0.0, "conduction": 6.36}, "amorphous Al₂O₃": {"valence": -0.24, "conduction": 6.27}}, "TASK": {"amorphous HfO₂": {"valence": 0.0, "conduction": 5.32}, "amorphous Al₂O₃": {"valence": -0.11, "conduction": 6.01}}, "r²SCAN": {"amorphous HfO₂": {"valence": 0.0, "conduction": 4.44}, "amorphous Al₂O₃": {"valence": -0.11, "conduction": 4.27}}}, "binding_energy_eV": {"against a free F atom": {"with both in charge +1": {"HSE06": 7.02, "HISS": 7.24, "r²SCAN": 7.31}, "with both in charge 0": {"HSE06": 6.47, "HISS": 6.61, "r²SCAN": 6.9}, "with both in charge −1": {"HSE06": 6.49, "HISS": 6.7, "r²SCAN": 6.76}, "at the valence edge": {"HSE06": 1.46, "HISS": 0.99, "r²SCAN": 2.64}, "at mid-gap": {"HSE06": 4.24, "HISS": 4.17, "r²SCAN": 4.86}, "at the conduction edge": {"HSE06": 5.39, "HISS": 5.4, "r²SCAN": 6.06}}, "against interstitial F, as found at one place 5.2 Å into the amorphous HfO₂": {"at the valence edge, with that as the fluoride ion": {"HSE06": 0.14, "r²SCAN": 0.16}, "at mid-gap, with that as the fluoride ion": {"HSE06": 0.14, "r²SCAN": 0.16}}}, "reaction_energy_at_mid-gap_eV": {"exchanging atoms with F₂ molecules": {"HSE06": -3.46, "HISS": -3.52, "r²SCAN": -4.01}, "from HF, giving off 1/2 H₂": {"HSE06": -0.56, "HISS": -0.48, "r²SCAN": -1.19}}, "effect on the gap of amorphous HfO₂": {"bare, it has a deep level in the gap, with a charge that has rebonded; with the passivant, it has a deep level in the gap": ["HSE06", "HISS", "TASK", "r²SCAN"]}, "lowest_held_charges_as_the_Fermi_level_rises_through_that_gap": {"bare": {"HSE06": ["+2", "−2"], "HISS": ["+2", "−2"], "TASK": ["+2", "−2"], "r²SCAN": ["+2", "−2"]}, "passivated": {"HSE06": ["+1", "−1"], "HISS": ["+1", "−1"], "TASK": ["+1", "−1"], "r²SCAN": ["+1", "−1"]}}, "charge_transition_levels_eV": {"bare": {"+2/+1, which are never the lowest together in HSE06": {"HSE06": 5.55, "HISS": 6.25, "TASK": 5.27, "r²SCAN": 4.67}, "+2/−2": {"HSE06": 4.6, "HISS": 5.26, "TASK": 4.25, "r²SCAN": 3.79}, "+1/0, which are never the lowest together in HSE06": {"HSE06": 3.94, "HISS": 4.5, "TASK": 3.71, "r²SCAN": 3.24}, "0/−1, which are never the lowest together in HSE06": {"HSE06": 4.45, "HISS": 5.22, "TASK": 3.84, "r²SCAN": 3.51}, "−1/−2, which are never the lowest together in HSE06": {"HSE06": 4.45, "HISS": 5.06, "TASK": 4.2, "r²SCAN": 3.74}}, "passivated": {"+1/0, which are never the lowest together in HSE06": {"HSE06": 4.49, "HISS": 5.13, "r²SCAN": 3.65}, "+1/−1": {"HSE06": 4.46, "HISS": 5.13, "TASK": 4.07, "r²SCAN": 3.65}, "0/−1, which are never the lowest together in HSE06": {"HSE06": 4.43, "HISS": 5.13, "r²SCAN": 3.64}}}, "agreement_of_the_functionals": {"spread_of_the_binding_energy_at_mid-gap": "0.69 eV, or 16% of HSE06's binding energy", "all_give_the_reaction_with_the_elements_one_sign": true}, "bare_at_mid-gap_in_HSE06": [{"charge": "+2", "net_spin_moment_mu_B": 0, "atoms": [{"atom": "Hf2", "bonds_angstrom": {"O226": 2.001, "O210": 2.004, "O247": 2.014, "O50": 2.057, "O221": 2.117}, "iao_charge": 1.61, "iao_charge_in_the_clean_stack": 1.58}, {"atom": "Hf24", "bonds_angstrom": {"O242": 2.024, "O94": 2.036, "O64": 2.067, "O106": 2.101, "O210": 2.133, "O238": 2.153}, "iao_charge": 1.61, "iao_charge_in_the_clean_stack": 1.6}, {"atom": "Hf12", "bonds_angstrom": {"O53": 2.059, "O104": 2.073, "O64": 2.145, "O50": 2.153, "O210": 2.173, "O93": 2.248, "O54": 2.404}, "iao_charge": 1.58, "iao_charge_in_the_clean_stack": 1.56}, {"atom": "Hf15", "bonds_angstrom": {"O103": 1.976, "O44": 1.99, "O179": 1.998, "O221": 2.077, "O226": 2.169}, "iao_charge": 1.59, "iao_charge_in_the_clean_stack": 1.58}, {"atom": "O50", "bonds_angstrom": {"Hf2": 2.057, "Hf17": 2.119, "Hf12": 2.153}, "bond_angles_degrees": [101.1, 118.0, 138.0], "iao_charge": -0.78, "iao_charge_in_the_clean_stack": -0.83}, {"atom": "Hf17", "bonds_angstrom": {"O197": 2.008, "O201": 2.047, "O85": 2.065, "O50": 2.119, "O81": 2.227, "O93": 2.352}, "iao_charge": 1.67, "iao_charge_in_the_clean_stack": 1.66}, {"atom": "O210", "bonds_angstrom": {"Hf2": 2.004, "Hf24": 2.133, "Hf12": 2.173}, "bond_angles_degrees": [102.2, 105.4, 125.7], "iao_charge": -0.78, "iao_charge_in_the_clean_stack": -0.76}, {"atom": "Hf40", "bonds_angstrom": {"O90": 2.054, "O104": 2.054, "O89": 2.077, "O47": 2.102, "O179": 2.201, "O111": 2.243, "O226": 2.729}, "iao_charge": 1.58, "iao_charge_in_the_clean_stack": 1.58}], "distances_across_the_defect_angstrom": {"Hf2–Hf12": 3.25, "Hf24–Hf12": 3.43, "Hf2–Hf24": 3.68}, "new_bonds_angstrom": {"Hf8–O90": 2.28, "Hf12–O50": 2.15, "Hf24–O210": 2.13, "Hf40–O111": 2.24}, "broken_bonds_angstrom": {"Hf15–O50": 3.78, "Hf17–O210": 4.64, "Hf40–O50": 4.17}, "largest_move_of_a_host_atom_angstrom": {"within 5 Å": 2.53, "beyond": 0.5}, "included_correction_for_periodic_images_eV": 0.16}], "passivated_in_HSE06": [{"charge": "+1", "net_spin_moment_mu_B": 0, "atoms": [{"atom": "F251", "bonds_angstrom": {"Hf2": 2.134, "Hf24": 2.367, "Hf12": 2.375}, "bond_angles_degrees": [93.9, 99.2, 120.8], "iao_charge": -0.51}], "new_bonds_angstrom": {"Hf2–F251": 2.13, "Hf12–F251": 2.37, "Hf24–F251": 2.37}, "largest_move_of_a_host_atom_angstrom": {"within 5 Å": 0.15, "beyond": 0.08}, "included_correction_for_periodic_images_eV": 0.07, "near_atoms_angstrom": {"F251": [0.16, 0.1, 0.2], "Hf2": [-1.25, -1.15, 1.2], "Hf12": [-1.45, 1.75, -0.36], "O210": [-1.95, 0.72, 1.45], "Hf24": [1.67, 1.45, 1.43], "O64": [0.16, 2.6, 0.74], "O54": [0.19, 1.89, -2.0], "O104": [-1.98, 0.46, -1.87], "O226": [-1.57, -2.34, -0.4], "O106": [2.66, 0.99, -0.33], "O247": [0.45, -1.73, 2.26], "O238": [2.69, -0.35, 1.79], "Hf9": [2.24, 1.61, -2.13], "O50": [-3.44, -0.92, 0.28], "O242": [1.16, 0.86, 3.29], "Al134": [1.79, -0.92, 3.26], "O118": [2.7, -2.74, -0.16]}}, {"charge": "0", "net_spin_moment_mu_B": 1, "atoms": [{"atom": "F251", "bonds_angstrom": {"Hf2": 2.071, "Hf12": 2.252}, "bond_angles_degrees": [98.1], "iao_charge": -0.5}, {"atom": "Hf24", "bonds_angstrom": {"O94": 2.012, "O64": 2.037, "O242": 2.076, "O238": 2.097, "O106": 2.103}, "iao_charge": 1.41, "iao_charge_in_the_clean_stack": 1.6}, {"atom": "Hf39", "bonds_angstrom": {"O74": 2.056, "O197": 2.063, "O192": 2.122, "O94": 2.143, "O110": 2.289, "O83": 2.312, "O178": 2.46}, "iao_charge": 1.42, "iao_charge_in_the_clean_stack": 1.58}], "new_bonds_angstrom": {"Hf2–F251": 2.07, "Hf12–F251": 2.25, "Hf22–O94": 2.78}, "largest_move_of_a_host_atom_angstrom": {"within 5 Å": 0.38, "beyond": 0.18}, "hirshfeld_spins": {"Hf24": 0.36, "Hf39": 0.29}, "hyperfine_couplings_MHz": [{"atom": "Hf24", "isotope": "Hf-177", "isotropic": 221.3, "principal_values": [207.9, 218.1, 237.9]}, {"atom": "Hf39", "isotope": "Hf-177", "isotropic": 85.1, "principal_values": [69.7, 77.5, 108.2]}, {"atom": "F251", "isotope": "F-19", "isotropic": 31.0, "principal_values": [27.3, 28.1, 37.7]}, {"atom": "O94", "isotope": "O-17", "isotropic": -15.5, "principal_values": [-29.3, -8.8, -8.4]}], "localised_orbitals": [{"eV": 3.29, "spin": "up", "filling": 1.0, "share_on_the_near_atoms": 0.42, "largest_shares": {"Hf24": 0.29, "Hf39": 0.23, "O94": 0.1, "O106": 0.08}}, {"eV": 5.25, "spin": "down", "filling": 0.0, "share_on_the_near_atoms": 0.36, "largest_shares": {"Hf24": 0.19, "Hf39": 0.17, "Hf19": 0.07, "O106": 0.07}}], "included_correction_for_periodic_images_eV": 0.0}, {"charge": "−1", "net_spin_moment_mu_B": 0, "atoms": [{"atom": "F251", "bonds_angstrom": {"Hf2": 2.041, "Hf12": 2.201}, "bond_angles_degrees": [100.9], "iao_charge": -0.48}], "new_bonds_angstrom": {"Hf2–F251": 2.04, "Hf12–F251": 2.2, "Hf22–O94": 2.53}, "largest_move_of_a_host_atom_angstrom": {"within 5 Å": 0.66, "beyond": 0.23}, "localised_orbitals": [{"eV": 3.61, "spin": "both", "filling": 1.0, "share_on_the_near_atoms": 0.4, "largest_shares": {"Hf24": 0.25, "Hf39": 0.2, "Hf9": 0.07, "Hf19": 0.06}}], "included_correction_for_periodic_images_eV": 0.04}], "higher_forms_with_the_passivant": {"charge +1": {"r²SCAN": [{"eV_higher": 0.46, "net_spin_moment_mu_B": 0, "new_bonds_angstrom": {"Hf2–O82": 2.09, "Hf2–O118": 2.03, "Hf2–O238": 2.62, "Hf2–F251": 2.18, "Hf6–O79": 2.54, "Hf8–O90": 2.2, "Hf8–O179": 2.43, "Hf12–F251": 2.39, "Hf22–O53": 2.3, "Hf22–O83": 2.81, "Hf22–O103": 2.24, "Hf24–F251": 2.35, "Al131–O244": 1.91}, "broken_bonds_angstrom": {"Hf2–O50": 4.29, "Hf2–O210": 4.13, "Hf2–O221": 3.52, "Hf8–O82": 3.31, "Hf13–O44": 3.28, "Hf17–O81": 2.87, "Hf27–O192": 2.97, "Hf39–O83": 3.28}}, {"eV_higher": 0.87, "net_spin_moment_mu_B": 0, "new_bonds_angstrom": {"Hf2–F251": 2.0, "Hf8–O90": 2.41, "Hf24–O210": 2.29}, "broken_bonds_angstrom": {"Hf17–O210": 3.62}}]}, "charge 0": {"r²SCAN": [{"eV_higher": 0.29, "net_spin_moment_mu_B": 1, "new_bonds_angstrom": {"Hf2–O82": 2.21, "Hf2–F251": 2.06, "Hf12–F251": 2.25, "Hf22–O94": 2.36, "Al131–O244": 2.02}, "broken_bonds_angstrom": {"Hf2–O50": 3.16, "Hf22–O82": 3.21, "Al132–O244": 2.67}}, {"eV_higher": 0.59, "net_spin_moment_mu_B": 1, "new_bonds_angstrom": {"Hf2–F251": 2.13, "Hf12–F251": 2.37, "Hf24–F251": 2.38, "Hf39–O106": 2.34}, "broken_bonds_angstrom": {"Hf29–O106": 3.27}}, {"eV_higher": 0.69, "net_spin_moment_mu_B": 1, "new_bonds_angstrom": {"Hf2–F251": 2.14, "Hf12–F251": 2.37, "Hf24–F251": 2.34}}]}, "charge −1": {"r²SCAN": [{"eV_higher": 0.65, "net_spin_moment_mu_B": 0, "new_bonds_angstrom": {"Hf2–F251": 2.13, "Hf9–O64": 2.22, "Hf12–O117": 2.1, "Hf12–F251": 2.33, "Hf19–O64": 2.39, "Hf21–O250": 2.66, "Hf22–O83": 2.05, "Hf22–O94": 2.24, "Hf24–F251": 2.19, "Hf33–O53": 2.52, "Hf39–O64": 2.45}, "broken_bonds_angstrom": {"Hf12–O64": 4.28, "Hf22–O64": 2.85, "Hf22–O117": 3.13}}]}}, "charges_tried_and_not_held_with_the_passivant": {"TASK": {"0": "the charge or a change of bonds went elsewhere in the stack"}}, "run_times": ["r²SCAN relaxation in our DFT code, 17 runs (249 to 250 atoms): 68 to 1,195 s each on 16 vCPUs (AMD EPYC, Intel Xeon, Intel Xeon 6975P-C).", "search of the defect's forms with the learned potential PET-MAD, 6 runs (249 to 251 atoms): 181 to 471 s each on 16 vCPUs (AMD EPYC, Intel Xeon).", "r²SCAN single point with a search for lower states in our DFT code, 4 runs (249 to 250 atoms): 233 to 699 s each on 16 vCPUs (AMD EPYC, Intel Xeon, Intel Xeon 6975P-C).", "r²SCAN rough single points on the proposed forms in our DFT code, 9 runs (249 to 251 atoms): 40 to 239 s each on 16 vCPUs (AMD EPYC, AMD EPYC 9755, Intel Xeon 6975P-C, Intel Xeon Platinum 8488C).", "relaxations with a learned potential, and not DFT, 23 runs (249 to 251 atoms): 6 to 21 s each on one shared H100.", "r²SCAN relaxation in our DFT code, 50 runs (249 to 251 atoms): 12 to 58 s each on one H100.", "r²SCAN single point with a search for lower states in our DFT code, 11 runs (249 to 251 atoms): 15 to 53 s each on one H100.", "HSE06 relaxation in our DFT code, 5 runs (249 to 250 atoms): 497 to 881 s each on 16 vCPUs (AMD EPYC, AMD EPYC 9755).", "HSE06 single point with a search for lower states in our DFT code (250 atoms): 50 s on one H200.", "HSE06 relaxation in our DFT code, 2 runs (249 atoms): 523 to 1,096 s each on 32 vCPUs (AMD EPYC, Intel Xeon).", "HSE06 single point with a search for lower states in our DFT code, 5 runs (249 atoms): 1,116 to 1,712 s each on 32 vCPUs (AMD EPYC, Intel Xeon).", "HISS single point with a search for lower states in our DFT code, 5 runs (249 atoms): 1,111 to 2,018 s each on 32 vCPUs (AMD EPYC, Intel Xeon).", "HISS single point with a search for lower states in our DFT code (250 atoms): 88 s on one H200.", "TASK single point with a search for lower states in our DFT code, 6 runs (249 to 250 atoms): 205 to 854 s each on 16 vCPUs (AMD EPYC, Intel Xeon).", "HSE06 relaxation in our DFT code, 10 runs (250 to 251 atoms): 18 to 58 s each on one H100.", "HSE06 single point with a search for lower states in our DFT code, 8 runs (250 to 251 atoms): 48 to 69 s each on one H100.", "HISS single point with a search for lower states in our DFT code, 3 runs (250 atoms): 62 to 110 s each on one H100.", "TASK single point with a search for lower states in our DFT code, 3 runs (250 atoms): 15 to 51 s each on one H100."]}